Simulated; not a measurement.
{"formula": "C6H12CaO12S2", "space_group": "P-1", "property": "electric field gradients and quadrupole couplings", "method": {"name": "r²SCAN+rVV10", "program": "dft", "known_error": "In our tests on 74 crystals, 83 quadrupole couplings of various elements lay typically 10% from the measured ones, and within 25% four times in five, though small ones can be far off."}, "notes": ["The gradients are for atoms at rest. Vzz is the tensor's principal value of largest size. A coupling is the size of eQVzz/h, for the isotope's tabulated quadrupole moment Q (Stone, IAEA, INDC(NDS)-0833, 2021). A site's number counts its element's sites in the structure's order.", "Our tests had no ²H. Where water or a CH₃, NH₃ or NH₄ group turns, a measured coupling is an average, and can be far smaller.", "The remaining notes are on the crystal's structure and ground state.", "The gap in r²SCAN+rVV10 is typically 20 to 30% too narrow, by our tests."], "caution": "Some of these results are doubtful; see the notes after them.", "values": {"sites": {"Ca": {"Vzz_1e21_V_per_m2": -1.84, "asymmetry": 0.61, "isotope": "43Ca", "quadrupole_coupling_size_MHz": 1.82, "highest_NQR_line_MHz": 0.375}, "H1": {"Vzz_1e21_V_per_m2": 3.17, "asymmetry": 0.12, "isotope": "2H", "quadrupole_coupling_size_MHz": 0.219, "highest_NQR_line_MHz": 0.171}, "H2": {"Vzz_1e21_V_per_m2": 4.16, "asymmetry": 0.11, "isotope": "2H", "quadrupole_coupling_size_MHz": 0.287, "highest_NQR_line_MHz": 0.224}, "H3": {"Vzz_1e21_V_per_m2": 3.44, "asymmetry": 0.13, "isotope": "2H", "quadrupole_coupling_size_MHz": 0.238, "highest_NQR_line_MHz": 0.186}, "H4": {"Vzz_1e21_V_per_m2": 3.69, "asymmetry": 0.1, "isotope": "2H", "quadrupole_coupling_size_MHz": 0.255, "highest_NQR_line_MHz": 0.198}, "H5": {"Vzz_1e21_V_per_m2": 3.5, "asymmetry": 0.12, "isotope": "2H", "quadrupole_coupling_size_MHz": 0.242, "highest_NQR_line_MHz": 0.189}, "H6": {"Vzz_1e21_V_per_m2": 2.37, "asymmetry": 0.19, "isotope": "2H", "quadrupole_coupling_size_MHz": 0.164, "highest_NQR_line_MHz": 0.13}, "H7": {"Vzz_1e21_V_per_m2": 4.01, "asymmetry": 0.1, "isotope": "2H", "quadrupole_coupling_size_MHz": 0.277, "highest_NQR_line_MHz": 0.215}, "H8": {"Vzz_1e21_V_per_m2": 2.87, "asymmetry": 0.11, "isotope": "2H", "quadrupole_coupling_size_MHz": 0.198, "highest_NQR_line_MHz": 0.154}, "H9": {"Vzz_1e21_V_per_m2": 3.84, "asymmetry": 0.11, "isotope": "2H", "quadrupole_coupling_size_MHz": 0.265, "highest_NQR_line_MHz": 0.206}, "H10": {"Vzz_1e21_V_per_m2": 2.83, "asymmetry": 0.05, "isotope": "2H", "quadrupole_coupling_size_MHz": 0.195, "highest_NQR_line_MHz": 0.149}, "H11": {"Vzz_1e21_V_per_m2": 3.73, "asymmetry": 0.13, "isotope": "2H", "quadrupole_coupling_size_MHz": 0.257, "highest_NQR_line_MHz": 0.201}, "H12": {"Vzz_1e21_V_per_m2": 2.07, "asymmetry": 0.19, "isotope": "2H", "quadrupole_coupling_size_MHz": 0.143, "highest_NQR_line_MHz": 0.114}, "C1": {"Vzz_1e21_V_per_m2": -3.32, "asymmetry": 0.23}, "C2": {"Vzz_1e21_V_per_m2": 1.39, "asymmetry": 0.77}, "C3": {"Vzz_1e21_V_per_m2": 1.02, "asymmetry": 0.18}, "C4": {"Vzz_1e21_V_per_m2": 3.33, "asymmetry": 0.27}, "C5": {"Vzz_1e21_V_per_m2": -3.33, "asymmetry": 0.18}, "C6": {"Vzz_1e21_V_per_m2": 1.48, "asymmetry": 0.67}, "O1": {"Vzz_1e21_V_per_m2": -12.8, "asymmetry": 0.78, "Vzz_axis": "at 90° to the line to its nearest atom, an H", "isotope": "17O", "quadrupole_coupling_size_MHz": 7.95, "highest_NQR_line_MHz": 2.18}, "O2": {"Vzz_1e21_V_per_m2": 12.7, "asymmetry": 0.1, "Vzz_axis": "towards a neighbouring S", "isotope": "17O", "quadrupole_coupling_size_MHz": 7.86, "highest_NQR_line_MHz": 2.35}, "O3": {"Vzz_1e21_V_per_m2": -14.5, "asymmetry": 0.75, "Vzz_axis": "at 87° to the line to its nearest atom, an H", "isotope": "17O", "quadrupole_coupling_size_MHz": 8.95, "highest_NQR_line_MHz": 2.46}, "O4": {"Vzz_1e21_V_per_m2": 14.8, "asymmetry": 0.62, "Vzz_axis": "at 47° to the line to its nearest atom, an H", "isotope": "17O", "quadrupole_coupling_size_MHz": 9.16, "highest_NQR_line_MHz": 2.58}, "O5": {"Vzz_1e21_V_per_m2": -13.4, "asymmetry": 0.81, "Vzz_axis": "at 89° to the line to its nearest atom, an H", "isotope": "17O", "quadrupole_coupling_size_MHz": 8.27, "highest_NQR_line_MHz": 2.26}, "O6": {"Vzz_1e21_V_per_m2": 12.6, "asymmetry": 0.24, "Vzz_axis": "along b (towards a neighbouring S)", "isotope": "17O", "quadrupole_coupling_size_MHz": 7.79, "highest_NQR_line_MHz": 2.31}, "O7": {"Vzz_1e21_V_per_m2": 12.7, "asymmetry": 0.16, "Vzz_axis": "towards a neighbouring S", "isotope": "17O", "quadrupole_coupling_size_MHz": 7.84, "highest_NQR_line_MHz": 2.34}, "O8": {"Vzz_1e21_V_per_m2": -14.5, "asymmetry": 0.74, "Vzz_axis": "at 87° to the line to its nearest atom, an H", "isotope": "17O", "quadrupole_coupling_size_MHz": 8.98, "highest_NQR_line_MHz": 2.48}, "O9": {"Vzz_1e21_V_per_m2": 12.5, "asymmetry": 0.11, "Vzz_axis": "towards a neighbouring S", "isotope": "17O", "quadrupole_coupling_size_MHz": 7.73, "highest_NQR_line_MHz": 2.31}, "O10": {"Vzz_1e21_V_per_m2": 12.4, "asymmetry": 0.11, "Vzz_axis": "towards a neighbouring S", "isotope": "17O", "quadrupole_coupling_size_MHz": 7.69, "highest_NQR_line_MHz": 2.3}, "O11": {"Vzz_1e21_V_per_m2": 14.2, "asymmetry": 0.65, "Vzz_axis": "at 52° to the line to its nearest atom, an H", "isotope": "17O", "quadrupole_coupling_size_MHz": 8.8, "highest_NQR_line_MHz": 2.47}, "O12": {"Vzz_1e21_V_per_m2": 12.0, "asymmetry": 0.12, "Vzz_axis": "towards a neighbouring S", "isotope": "17O", "quadrupole_coupling_size_MHz": 7.43, "highest_NQR_line_MHz": 2.22}, "S1": {"Vzz_1e21_V_per_m2": -1.61, "asymmetry": 0.59, "isotope": "33S", "quadrupole_coupling_size_MHz": 2.7, "highest_NQR_line_MHz": 1.43}, "S2": {"Vzz_1e21_V_per_m2": -1.8, "asymmetry": 0.57, "isotope": "33S", "quadrupole_coupling_size_MHz": 3.01, "highest_NQR_line_MHz": 1.59}}}, "structure": {"cell": {"a": 8.168, "b": 8.585, "c": 10.957, "alpha": 84.34, "beta": 62.83, "gamma": 87.56}, "sites": [["Ca", "2i", 0.2397, -0.0282, -0.01], ["H", "2i", 0.0872, 0.2673, 0.928], ["H", "2i", 0.0694, 0.5408, 0.3822], ["H", "2i", 0.0975, 0.1604, 0.8178], ["H", "2i", 0.1468, 0.5375, -0.12], ["H", "2i", 0.0657, 0.5305, 0.661], ["H", "2i", 0.1287, 0.2843, 0.6158], ["H", "2i", 0.3141, 0.4347, 0.8581], ["H", "2i", 0.2807, 0.2682, 0.3772], ["H", "2i", 0.2434, 0.4095, 0.0818], ["H", "2i", 0.2713, 0.694, 0.4874], ["H", "2i", 0.3355, 0.4647, 0.1695], ["H", "2i", 0.3655, 0.2095, 0.1521], ["C", "2i", 0.2148, 0.0812, 0.5376], ["C", "2i", 0.215, 0.918, 0.5688], ["C", "2i", 0.2747, 0.1425, 0.4013], ["C", "2i", 0.2717, 0.8194, 0.4643], ["C", "2i", 0.335, 0.0432, 0.2962], ["C", "2i", 0.329, 0.8805, 0.3293], ["O", "2i", -0.0534, 0.8376, 0.0828], ["O", "2i", 0.047, 0.1011, 0.1825], ["O", "2i", 0.0571, 0.4557, 0.6022], ["O", "2i", 0.1608, 0.1747, 0.64], ["O", "2i", 0.1868, 0.4501, 0.9238], ["O", "2i", 0.1405, 0.6671, 0.737], ["O", "2i", 0.2667, 0.8875, 0.7875], ["O", "2i", 0.2848, 0.3751, 0.1502], ["O", "2i", 0.412, 0.196, 0.9014], ["O", "2i", 0.2749, 0.7735, 0.1356], ["O", "2i", 0.4062, 0.097, 0.1619], ["O", "2i", 0.3968, 0.596, 0.2603], ["S", "2i", 0.138, 0.8372, 0.7396], ["S", "2i", 0.4006, 0.7555, 0.198]], "relaxed_in": "r²SCAN+rVV10", "starting_structure": "a measured one from the Crystallography Open Database"}, "ground_state": {"method": "r²SCAN+rVV10", "program": "dft", "energy_above_hull_meV_per_atom": 119, "magnetic_order": "none"}, "notes_on_the_results": {"notes": ["By Löwdin's projections, O3's p orbital along the axis of Vzz holds 1.93 electrons, and the two across it 1.56 each on average; O4's p orbital along the axis of Vzz holds 1.34 electrons, and the two across it 1.76 each on average; O8's p orbital along the axis of Vzz holds 1.95 electrons, and the two across it 1.56 each on average. These counts move charge from anions to cations, so they compare only between sites with like neighbours, and to about 0.03 electron. In our tests such counts followed large changes of a gradient, but not always those of about 10%.", "Where the asymmetry is near 1, Vzz's sign and axis say little.", "The remaining notes are on the crystal's structure and ground state.", "The crystal's relaxation moved far from the starting structure.", "Started from a learned potential's guess instead, DFT relaxes the crystal into another form, with space group P-1 and 10.09 Å³ per atom, which is 4 meV per atom lower."]}, "run_times": {"this_property": ["r²SCAN+rVV10 single point with electric field gradients (66 atoms, 72 k-points): 43 s on 16 vCPUs (AMD EPYC).", "r²SCAN+rVV10 single point (66 atoms, 72 k-points): 61 s on 16 vCPUs (AMD EPYC).", "Together these used 28 vCPU-minutes."]}}